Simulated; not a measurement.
{"formula": "Fr2PaAt6", "space_group": "Fm-3m", "property": "relaxed structure and formation energy", "method": {"name": "r²SCAN+rVV10", "program": "dft", "known_error": "On compounds of Pa to Cm in our tests, with or without rVV10, it missed over 50 measured formation enthalpies by 0.07 to 0.08 eV per atom and 147 volumes by 2.2% on average."}, "notes": ["A learned potential took the relaxation's first steps, and DFT finished it. No distortion of lower symmetry was looked for, except any that an order of spins or orbitals brings, so the crystal may be unstable against one.", "The values with spin–orbit coupling rest on a further run, with no atom moved and the spins started along c. All the others leave it out. With Pa to Cm we haven't tested the coupling's effect on the formation energy against measurement, and it can differ much between functionals and between programs.", "The hull is built from a list of measured and predicted phases of these elements, in the same method. Most of those were relaxed by a learned potential and then loosely by DFT, which in a few left the potential's cell as it was.", "Our list of phases has no other structure of this formula, so none was compared.", "Nearly all the compounds of At and Fr from which the hull is built are copies of like elements' compounds, so a missing competing phase is likelier than usual.", "Few compounds of Pa have been made, so a missing competing phase is likelier than usual.", "Spin–orbit coupling, left out unless a result names it, is strong in At. In our r²SCAN tests it raised four astatides' formation energies by 0.2 eV per At atom, lowered KAtF₄'s by as much, and narrowed the astatides' gaps by up to 0.9 eV.", "A partly filled 5f shell has several states in r²SCAN, and a calculation can end in one that is up to 0.1 eV per atom above the lowest, with another gap and another ranking of the magnetic orders.", "The moments on protactinium are the spins alone, without the orbital moment, which opposes the spin and is usually as large or larger. The real moments on protactinium, and their order, may be quite different, or they may vanish.", "Its gap is called direct or indirect in the zone of the magnetic cell, which is twice as large as the crystal's primitive cell and folds its bands.", "With moments on an open 5f shell, the gap in r²SCAN+rVV10 was typically one to two thirds of HSE06's in our tests, both without spin–orbit coupling, which may narrow them.", "With spin–orbit coupling a gap in r²SCAN+rVV10 is usually too narrow, so it needn't be nearer the real one than the gap without.", "r²SCAN+rVV10 can choose the wrong magnetic order, or give one to a crystal that really has none."], "caution": "Some of these results are doubtful; see the notes after them.", "structure": {"cell": {"a": 12.198}, "sites": [["Fr", "8c", 0.25, 0.25, 0.25], ["Pa", "4a", 0, 0, 0], ["At", "24e", 0.2556, 0, 0]], "relaxed_in": "r²SCAN+rVV10", "before_relaxation": {"source": "a guess, made by putting other elements into another crystal's structure, with its cell estimated from like compounds, by learned potentials and a fit to DFT's volumes", "space_group": "Fm-3m", "cell": {"a": 12.47}, "sites": [["Fr", "8c", 0.25, 0.25, 0.25], ["Pa", "4a", 0, 0, 0], ["At", "24e", 0.2507, 0, 0]]}}, "values": {"formation_energy_eV_per_atom": -1.246, "energy_above_hull_meV_per_atom": 0, "band_gap_eV": 1.11, "gap_is_direct": true, "least_direct_gap_eV": 1.11, "density_g_per_cm3": 7.09, "volume_Å3_per_atom": 50.42, "magnetic_order": "antiferromagnetic", "kind_of_order_is_decided_in_this_method": true, "net_moment_μB_per_formula_unit": 0.0, "formation_energy_with_spin_orbit_eV_per_atom": -1.135, "band_gap_with_spin_orbit_eV": 0.92, "dimensions_of_bonding": 3, "is_polar": false, "nearest_neighbours_Å": {"Pa–At": 3.12, "Fr–At": 4.31}, "neighbours": {"Fr": "12 At at 4.31 Å [FrAt₁₂ cuboctahedron]", "Pa": "6 At at 3.12 Å [PaAt₆ octahedron]", "At": "1 Pa at 3.12 Å and 4 Fr at 4.31 Å"}, "lowest_mixture_of_other_formulas": [{"formula": "PaAt4", "space_group": "P2_1/c", "share_of_atoms": 0.556, "formation_energy_eV_per_atom": -0.83, "structure_is_by_analogy": true}, {"formula": "FrAt", "space_group": "Pm-3m", "share_of_atoms": 0.444, "formation_energy_eV_per_atom": -1.557, "structure_is_by_analogy": true}], "energy_above_that_mixture_meV_per_atom": -92}, "notes_on_the_results": {"notes": ["The formation energy is relative to bcc Fr (a calculated form, as the solid has never been made), tetragonal Pa and solid At₂ (a calculated form, as the solid has never been made).", "The relaxed crystal is itself among the listed phases, one built by analogy with a form of Cs₂PaI₆.", "Astatine, francium and protactinium have no stable isotopes, so this crystal is radioactive.", "The spins lie 8.6 Å or more apart and hardly couple, so they would be paramagnetic at all but the lowest temperatures.", "Spin–orbit coupling changes the gap by at most a third, and on average narrows the direct gaps by under a third of the least one, so the bands are taken not to be inverted by it. Its band edges weren't searched for again with spin–orbit coupling, so its gap with that may be too wide."]}, "run_times": {"relaxation_and_ground_state": ["The learned potential PET-MAD, first guess at the structure, which DFT may not use (9 atoms): 9 s on 4 vCPUs (Intel Xeon).", "r²SCAN+rVV10 single point, 6 runs: from 34 s (9 atoms, 3×3×3 k-mesh, light settings) to 2.9 min (18 atoms, 16 k-points, spin-polarised, light settings) on 4 vCPUs (Intel Xeon), summing to 8.5 min.", "r²SCAN+rVV10 relaxation, 4 runs (spin-polarised): from 20 s (9 atoms, 5×5×5 k-mesh, 2 steps) to 4.0 min (9 atoms, 3×3×3 k-mesh, 15 steps) on 16 vCPUs, summing to 7.6 min.", "r²SCAN+rVV10 single point with band energies, 3 runs (18 atoms, spin-polarised): from 76 s (8 k-points, bands at 11 k-points) to 2.0 min (54 k-points, bands at 17 k-points) on 16 vCPUs (Intel Xeon), summing to 4.6 min.", "r²SCAN+rVV10+SOC single point with band energies (18 atoms, 8 k-points, bands at 11 k-points): 8.0 min on 16 vCPUs (AMD EPYC).", "Together these used 6.0 vCPU-hours."]}}